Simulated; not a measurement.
{"formula": "Cu3PO4", "space_group": "P-3m1", "property": "point defect", "of": {"defect": "Cu vacancy"}, "method": {"name": "r²SCAN supercell at one k-point, searched from several starting structures in PBEsol, corrected for its size, and set against HSE06's band edges", "program": "VASP 6.6.1, with our DFT code for the band edges and the permittivity, and pydefect 0.10.1 for the correction", "known_error": "This sort of defect wasn't checked systematically, but donors' levels deeper than 0.1 eV were 0.4 eV from measured ones on average, and anion vacancies' 0.6 eV; formation energies were 0.5 eV off for Schottky and Frenkel pairs, nearly all in halides, and a like calculation of neutral oxygen vacancies was 0.8 eV off."}, "notes": ["Charges from +1 to −1 were calculated, in a supercell of 96 atoms whose images lie 10.5 Å apart. There, at one mean-value k-point, away from Γ, VASP relaxed six defect structures with PBEsol, and then, with r²SCAN, the best at each charge that the defect held. A relaxation stops, often at its first step in the second functional, once it is predicted to gain under 4 meV more in the first or 8 meV in the second, and that gain is counted. One that runs out of steps may have up to 50 meV left. The size correction (after Kumagai and Oba) uses a static permittivity of 14.1 to 15.1 by axis.", "The remaining notes are on the crystal's structure and ground state.", "r²SCAN binds monovalent Cu in oxides too weakly against divalent Cu and the metal, by about 0.1 eV for each Cu atom in our test against measurement. So it makes Cu₂O unstable against CuO and Cu, though the real one is stable.", "r²SCAN puts Cu's and Ag's filled d levels too high, so such a compound's gap is typically 0.8 to 1.5 eV too narrow, and can close."], "caution": "Some of these results are doubtful; see the notes after them.", "structure": {"cell": {"a": 6.308, "c": 5.272}, "sites": [["Cu", "6i", 0.1332, 0.8668, 0.2343], ["P", "2d", "1/3", "2/3", 0.8076], ["O", "2d", "1/3", "2/3", 0.0991], ["O", "6i", 0.2018, 0.7982, 0.6999]], "relaxed_in": "r²SCAN", "starting_structure": "a calculated one from the Open Quantum Materials Database"}, "values": {"stable_charges": null, "transition_levels": null, "formation_energy_with_fermi_level_at_valence_band_top_eV": null, "formation_energy_with_fermi_level_in_mid_gap_eV": null}, "ground_state": {"method": "r²SCAN", "program": "our DFT code", "energy_above_hull_meV_per_atom": 98, "magnetic_order": "none"}, "notes_on_the_results": {"notes": ["The band edges are HSE06's, by our DFT code, 2.0 eV apart. Aligned by the mean electrostatic potential, HSE06's valence-band top lies 1.11 eV below r²SCAN's, and its conduction-band bottom 0.13 eV above r²SCAN's, whose gap is 0.73 eV with the supercell's settings. Unless it is said below, a deep level stays put while those edges move, so its depth changes by that edge's shift.", "The defect's levels aren't settled, since at a charge of +1 and −1 the whole cell rearranged. Started from the same rearrangement, the perfect supercell falls by 0.76 eV in PBEsol, so at the search's rough settings the crystal itself isn't stable.", "These further numbers aren't settled. A state at a charge of −1 isn't counted, since the whole cell rearranged. r²SCAN has only that state, and so no level. The formation energy in mid-gap is then −0.91 eV, under the conditions of growth that favour the defect most."]}, "run_times": {"this_property": ["Our DFT code, r²SCAN single point, 2 runs (16 atoms): 6 s (80 k-points) and 20 s (243 k-points) on 4 vCPUs (Intel Xeon).", "Our DFT code, HSE06 single point with band energies (16 atoms, 5×5×5 k-mesh, bands at 1 k-point): 64 s on 16 vCPUs (AMD EPYC).", "Our DFT code, r²SCAN single point with band energies (16 atoms, 150 k-points, bands at 4 k-points): 7 s on 4 vCPUs (AMD EPYC 9R45).", "Our DFT code, r²SCAN DFPT Γ-point phonons, permittivity and Born charges with their ground state (16 atoms, 150 k-points, further k-points of its own for the field's response): 68 s on 16 vCPUs (AMD EPYC).", "pydefect, finite-size charge corrections, 7 runs: 2 to 3 s each on 4 vCPUs, summing to 16 s.", "Its runs, timed or not, include those on the perfect crystal, and any on an element, but not those behind its hull of competing phases."]}}